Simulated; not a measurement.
{"formula": "Ba3Cu3Zn8", "space_group": "Immm", "property": "electric field gradients and quadrupole couplings", "method": {"name": "r²SCAN", "program": "dft", "known_error": "In our tests on 74 crystals, 83 quadrupole couplings of various elements lay typically 10% from the measured ones, and within 25% four times in five, though small ones can be far off."}, "notes": ["The gradients are for atoms at rest. Vzz is the tensor's principal value of largest size. A coupling is the size of eQVzz/h, for the isotope's tabulated quadrupole moment Q (Stone, IAEA, INDC(NDS)-0833, 2021). A site's number counts its element's sites in the structure's order."], "caution": "Some of these results are doubtful; see the notes after them.", "values": {"sites": {"Ba1": {"Vzz_1e21_V_per_m2": -18.6, "asymmetry": 0.89, "isotope": "137Ba", "quadrupole_coupling_size_MHz": 106, "highest_NQR_line_MHz": 59.6}, "Ba2": {"Vzz_1e21_V_per_m2": 13.7, "asymmetry": 0.36, "isotope": "137Ba", "quadrupole_coupling_size_MHz": 78.1, "highest_NQR_line_MHz": 39.9}, "Cu1": {"Vzz_1e21_V_per_m2": -7.2, "asymmetry": 0.12, "Vzz_axis": "along b", "isotope": "63Cu", "quadrupole_coupling_size_MHz": 38.3, "highest_NQR_line_MHz": 19.2}, "Cu2": {"Vzz_1e21_V_per_m2": 4.63, "asymmetry": 0.19, "Vzz_axis": "along b", "isotope": "63Cu", "quadrupole_coupling_size_MHz": 24.6, "highest_NQR_line_MHz": 12.4}, "Zn1": {"Vzz_1e21_V_per_m2": 4.72, "asymmetry": 0.2, "isotope": "67Zn", "quadrupole_coupling_size_MHz": 13.9, "highest_NQR_line_MHz": 4.15}, "Zn2": {"Vzz_1e21_V_per_m2": -6.08, "asymmetry": 0.94, "isotope": "67Zn", "quadrupole_coupling_size_MHz": 17.9, "highest_NQR_line_MHz": 4.79}}}, "structure": {"cell": {"a": 4.374, "b": 11.34, "c": 12.356}, "sites": [["Ba", "2a", 0, 0, 0], ["Ba", "4i", 0, 0, 0.316], ["Cu", "2d", 0.5, 0, 0.5], ["Cu", "4h", 0, 0.2534, 0.5], ["Zn", "8l", 0, 0.288, 0.1], ["Zn", "8l", 0, 0.2993, 0.3067]], "relaxed_in": "r²SCAN", "starting_structure": "a guess, made by putting other elements into a known structure and scaling its cell"}, "ground_state": {"method": "r²SCAN", "program": "dft", "energy_above_hull_meV_per_atom": 72, "magnetic_order": "none"}, "notes_on_the_results": {"notes": ["By Löwdin's projections, Cu1's d orbitals hold 9.80 electrons, and dxy + dx²−y² − (dxz + dyz)/2 − dz² is 0.00, with z along the axis of Vzz; Cu2's d orbitals hold 9.81 electrons, and dxy + dx²−y² − (dxz + dyz)/2 − dz² is −0.03, with z along the axis of Vzz. These counts move charge from anions to cations, so they compare only between sites with like neighbours, and to about 0.03 electron. A positive imbalance makes Vzz more positive, but uneven p orbitals, which aren't counted, often outweigh it.", "At Ba1, Ba2, Zn1 and Zn2, a coarser mesh of k-points may change the gradient by up to a quarter, or by 0.04 × 10²¹ V/m² where it is small.", "Where the asymmetry is near 1, Vzz's sign and axis say little.", "The remaining notes are on the crystal's structure and ground state.", "The crystal's relaxation moved far from the starting structure."]}, "run_times": {"this_property": ["r²SCAN single point with electric field gradients, 2 runs (14 atoms): 15 s (288 k-points) and 27 s (640 k-points) on 16 vCPUs (AMD EPYC).", "r²SCAN single point (14 atoms, 288 k-points): 13 s on 16 vCPUs (AMD EPYC).", "Together these used 15 vCPU-minutes."]}}